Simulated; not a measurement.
{"formula": "Na2MgSn2Se6", "space_group": "C2/m", "property": "electric field gradients and quadrupole couplings", "method": {"name": "r²SCAN+rVV10", "program": "dft", "known_error": "In our tests on 74 crystals, 83 quadrupole couplings of various elements lay typically 10% from the measured ones, and within 25% four times in five, though small ones can be far off."}, "notes": ["The gradients are for atoms at rest. Vzz is the tensor's principal value of largest size. A coupling is the size of eQVzz/h, for the isotope's tabulated quadrupole moment Q (Stone, IAEA, INDC(NDS)-0833, 2021). A site's number counts its element's sites in the structure's order.", "Spin–orbit coupling is left out, which can move the gradients at and beside Sn. In our tests it moved some heavy elements' by next to nothing, and Bi's in Bi₂Se₃ by over half.", "The remaining notes are on the crystal's structure and ground state.", "The gap in r²SCAN+rVV10 is typically 20 to 30% too narrow, by our tests."], "values": {"sites": {"Na": {"Vzz_1e21_V_per_m2": -0.3, "asymmetry": 0.76, "Vzz_axis": "at 42° to its shortest bond (to Se)", "isotope": "23Na", "quadrupole_coupling_size_MHz": 0.761, "highest_NQR_line_MHz": 0.415}, "Mg": {"Vzz_1e21_V_per_m2": -0.39, "asymmetry": 0.09, "isotope": "25Mg", "quadrupole_coupling_size_MHz": 1.87, "highest_NQR_line_MHz": 0.561}, "Sn": {"Vzz_1e21_V_per_m2": 3.45, "asymmetry": 0.08}, "Se1": {"Vzz_1e21_V_per_m2": -20.8, "asymmetry": 0.46}, "Se2": {"Vzz_1e21_V_per_m2": -19.3, "asymmetry": 0.53}}}, "structure": {"cell": {"a": 6.74, "b": 11.65, "c": 7.379, "beta": 108.16}, "sites": [["Na", "4g", 0, 0.1653, 0], ["Mg", "2c", 0, 0, 0.5], ["Sn", "4h", 0, 0.3309, 0.5], ["Se", "4i", 0.266, 0, 0.2854], ["Se", "8j", 0.2428, 0.1699, 0.7209]], "relaxed_in": "r²SCAN+rVV10", "starting_structure": "a guess, made by putting other elements into another crystal's structure, and relaxing or resizing it with learned potentials"}, "ground_state": {"method": "r²SCAN+rVV10", "program": "dft", "energy_above_hull_meV_per_atom": 4, "magnetic_order": "none"}, "run_times": {"this_property": ["r²SCAN+rVV10 single point with electric field gradients (11 atoms, 180 k-points): 13 s on 16 vCPUs (AMD EPYC)."]}}